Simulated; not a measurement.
{"series": "Reduction of M(IV) with 1 × chloride, at a net charge of 0, to M(III), with a proton for each electron", "what_changes": "the element M", "about": "These values are gathered from the members' own records, and the series may have further members that aren't given here. A pair of members is compared in the methods that have both. The methods disagree on it if two put it in opposite orders, each by more than any stated margin, and it's otherwise too close to tell if one is within that margin. Signs are counted likewise. A percentage is null where the mean size is within the margin. Agreement between methods doesn't show that they're right.", "quantities": [{"quantity": "standard potential against the hydrogen electrode, in V, with 12 outer waters", "methods_and_checks": ["Single points in def2-TZVPD and SMD water, with any CCSD(T) in a local approximation (DLPNO) and near its basis limit, on B3LYP-D4's structures and vibrations of the lowest forms that a learned potential proposed, at 25 °C. Any CCSD(T) has ωB97M-V's outer waters. All methods share their arrangements, which scatter by about 6 kJ/mol a solute, so small differences between members may be chance. Against 76 potentials that were measured, or follow from measured constants, ωB97M-V's values with 12 outer waters were 0.20 V off on average (34% of their mean size), with a mean error of +0.12. The other methods' average misses were: PBE0-D3(BJ) 0.19, r²SCAN-D4 0.31, CCSD(T) 0.08 (on 12). Between like-charged cases that differ only in the ion or the ligand, the 104 changes were off by 35% of their measured mean size, and 96% of the 83 of 0.2 V or more had the right sign. Within one oxidation state, the 46 changes were off by 14% of their measured mean size, and 100% of the 35 of 0.2 V or more had the right sign. The check of ωB97M-V, whose marks were 0.3 V, 50% and 85%, was passed."], "members": [{"member": "Ti", "note": "[TiCl(OH)₃(H₂O)₂] + H⁺ + e⁻ ⇌ [TiCl(OH)₂(H₂O)₃].", "ωB97M-V": 0.09, "PBE0-D3(BJ)": -0.1, "r²SCAN-D4": -0.58}, {"member": "V", "note": "[VOCl(OH)(H₂O)₂] + H₂O + H⁺ + e⁻ ⇌ [VCl(OH)₂(H₂O)₃].", "ωB97M-V": 0.58, "PBE0-D3(BJ)": 0.34, "r²SCAN-D4": 0.0}, {"member": "Mo", "note": "[MoCl(OH)₃(H₂O)₂] + H⁺ + e⁻ ⇌ [MoCl(OH)₂(H₂O)₃].", "ωB97M-V": 0.01, "PBE0-D3(BJ)": -0.04, "r²SCAN-D4": -0.33}], "agreement": {"margin": 0.05, "all methods": {"on_each_member's_sign": {"agree": 0, "disagree": 1, "too_close_to_tell": 2}, "on_each_pair's_order": {"agree": 2, "disagree": 1}}, "PBE0-D3(BJ) against ωB97M-V": {"on_each_member's_sign": {"agree": 1, "disagree": 1, "too_close_to_tell": 1}, "on_each_pair's_order": {"agree": 2, "disagree": 1}, "mean_difference": -0.16, "mean_absolute_difference_as_percent_of_the_mean_size": 70.6, "mean_absolute_difference_in_changes_between_members_as_percent_of_their_mean_size": 33.3}, "r²SCAN-D4 against ωB97M-V": {"on_each_member's_sign": {"agree": 0, "disagree": 1, "too_close_to_tell": 2}, "on_each_pair's_order": {"agree": 2, "disagree": 1}, "mean_difference": -0.53, "mean_absolute_difference_as_percent_of_the_mean_size": 233.8, "mean_absolute_difference_in_changes_between_members_as_percent_of_their_mean_size": 57.9}}}, {"quantity": "standard potential against the hydrogen electrode, in V, with no outer waters", "methods_and_checks": ["Single points in def2-TZVPD and SMD water, with any CCSD(T) in a local approximation (DLPNO) and near its basis limit, on B3LYP-D4's structures and vibrations of the lowest forms that a learned potential proposed, at 25 °C. Each species' form was chosen by ωB97M-V, allowing for outer waters, and so needn't be its lowest without them, or in another method. Against 76 potentials that were measured, or follow from measured constants, ωB97M-V's values with no outer waters were 0.47 V off on average (83% of their mean size), with a mean error of +0.43. The other methods' average misses were: PBE0-D3(BJ) 0.36, r²SCAN-D4 0.27, LC-ωPBE-D3(BJ) 0.44, CCSD(T) 0.29 (on 12). Between like-charged cases that differ only in the ion or the ligand, the 104 changes were off by 29% of their measured mean size, and 99% of the 83 of 0.2 V or more had the right sign. Within one oxidation state, the 46 changes were off by 18% of their measured mean size, and 100% of the 35 of 0.2 V or more had the right sign. The check of ωB97M-V, whose marks were 0.3 V, 50% and 85%, was missed."], "members": [{"member": "Ti", "note": "[TiCl(OH)₃(H₂O)₂] + H⁺ + e⁻ ⇌ [TiCl(OH)₂(H₂O)₃].", "ωB97M-V": -0.1, "PBE0-D3(BJ)": -0.28, "r²SCAN-D4": -0.79, "LC-ωPBE-D3(BJ)": -0.02}, {"member": "V", "note": "[VOCl(OH)(H₂O)₂] + H₂O + H⁺ + e⁻ ⇌ [VCl(OH)₂(H₂O)₃].", "ωB97M-V": 0.5, "PBE0-D3(BJ)": 0.34, "r²SCAN-D4": -0.05, "LC-ωPBE-D3(BJ)": 0.44}, {"member": "Mo", "note": "[MoCl(OH)₃(H₂O)₂] + H⁺ + e⁻ ⇌ [MoCl(OH)₂(H₂O)₃].", "ωB97M-V": -0.26, "PBE0-D3(BJ)": -0.38, "r²SCAN-D4": -0.66, "LC-ωPBE-D3(BJ)": -0.22}], "agreement": {"margin": 0.05, "all methods": {"on_each_member's_sign": {"agree": 1, "disagree": 0, "too_close_to_tell": 2}, "on_each_pair's_order": {"agree": 2, "disagree": 1}}, "PBE0-D3(BJ) against ωB97M-V": {"on_each_member's_sign": {"agree": 3, "disagree": 0}, "on_each_pair's_order": {"agree": 3, "disagree": 0}, "mean_difference": -0.153, "mean_absolute_difference_as_percent_of_the_mean_size": 53.5, "mean_absolute_difference_in_changes_between_members_as_percent_of_their_mean_size": 7.9}, "r²SCAN-D4 against ωB97M-V": {"on_each_member's_sign": {"agree": 2, "disagree": 0, "too_close_to_tell": 1}, "on_each_pair's_order": {"agree": 2, "disagree": 1}, "mean_difference": -0.547, "mean_absolute_difference_as_percent_of_the_mean_size": 190.7, "mean_absolute_difference_in_changes_between_members_as_percent_of_their_mean_size": 38.2}, "LC-ωPBE-D3(BJ) against ωB97M-V": {"on_each_member's_sign": {"agree": 2, "disagree": 0, "too_close_to_tell": 1}, "on_each_pair's_order": {"agree": 3, "disagree": 0}, "mean_difference": 0.02, "mean_absolute_difference_as_percent_of_the_mean_size": 20.9, "mean_absolute_difference_in_changes_between_members_as_percent_of_their_mean_size": 18.4}}}]}